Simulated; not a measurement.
{"formula": "AcBeGeH", "space_group": "P3m1", "property": "band gap", "method": {"name": "HSE06, without phonons or spin–orbit coupling, but for the values that name the coupling", "program": "dft", "known_error": "In our tests on 27 semiconductors to which it gave under 1 eV, HSE06 missed the measured gap by 0.2 eV on average."}, "notes": ["HSE06's band edges were sought on its k-mesh, at points where the ground state's bands lie at or near their edges, and where its own levels pointed to a narrower gap. So a place that symmetry doesn't fix is usually taken from those bands, and is only rough.", "The change that spin–orbit coupling makes to the gap is from HSE06 made self-consistent with it.", "In our tests on 16 gaps under 4 eV, HSE06 with the coupling was 0.2 eV narrower than measured on average, and it can be 1 eV narrower in an ionic crystal.", "Coordinates of k are in the reciprocal axes of the conventional cell."], "values": {"band_gap_eV": 0.97, "gap_type": "indirect", "valence_top_at": "A", "conduction_bottom_at": "near k = (0.46, 0.08, 0)", "least_direct_gap_eV": 1.61, "least_direct_gap_at": "near k = (0.26, 0.08, 0.13)", "band_gap_with_spin_orbit_eV": 0.85, "least_direct_gap_with_spin_orbit_eV": 1.47}, "structure": {"cell": {"a": 4.192, "c": 4.604}, "sites": [["Ac", "1a", 0, 0, 0], ["Be", "1b", "1/3", "2/3", 0.4524], ["Ge", "1c", "2/3", "1/3", 0.524], ["H", "1b", "1/3", "2/3", 0.1268]], "relaxed_in": "r²SCAN", "starting_structure": "a calculated one from the Alexandria database"}, "ground_state": {"method": "r²SCAN", "program": "dft", "energy_above_hull_meV_per_atom": 0, "band_gap_eV": 0.84, "band_gap_with_spin_orbit_eV": 0.74, "magnetic_order": "none"}, "run_times": {"this_property": ["HSE06 single point with band energies, 2 runs (4 atoms, bands at 2 k-points): 11 s (4×4×4 k-mesh) and 21 s (288 k-points) on 16 vCPUs (AMD EPYC).", "HSE06+SOC single point with band energies (4 atoms, 4×4×4 k-mesh, bands at 2 k-points): 2.3 min on 16 vCPUs (Intel Xeon).", "Together these used 46 vCPU-minutes."]}}